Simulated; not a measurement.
{"formula": "NbO2", "space_group": "P2_1/c", "property": "spin–orbit splittings at the band edges", "method": {"name": "r²SCAN with spin–orbit coupling", "program": "dft", "known_error": "In our tests on 11 semiconductors with no atom heavier than tellurium, r²SCAN's split-off energies were typically 5% under the measured ones (in Carrier and Wei, arXiv:cond-mat/0403409), while its gaps are usually too narrow, and its spin splittings have had only one test against measurement (Sakano et al., arXiv:1205.3005)."}, "notes": ["The bands, and so the gap, were made self-consistent with spin–orbit coupling, with no atom moved.", "The crystal has an inversion, which with time reversal keeps every level twofold, so no band's spins are split.", "Coordinates of k are in the reciprocal axes of the conventional cell."], "caution": "The crystal's structure or ground state is in some doubt; see the notes after the results.", "values": {"r²SCAN_gap_without_the_coupling_eV": 0.37, "r²SCAN_gap_with_the_coupling_eV": 0.37, "valence_top_at": "near k = (0.42, 0, −0.17)", "conduction_bottom_at": "near k = (0.12, 0.25, −0.25)", "valence_spin_splitting_meV": 0, "valence_spin_splitting_coefficient_α_eV_Å": 0, "conduction_spin_splitting_meV": 0, "conduction_spin_splitting_coefficient_α_eV_Å": 0}, "measured": ["Measured on NbO2 (I41/a): band gap 0.88 eV."], "structure": {"cell": {"a": 5.663, "b": 5.284, "c": 9.724, "beta": 93.97}, "sites": [["Nb", "4e", 0.1252, 0.0908, 0.3745], ["Nb", "4e", 0.3751, 0.6614, 0.3697], ["O", "4e", 0.1078, 0.0347, 0.7721], ["O", "4e", 0.1537, 0.694, 0.0101], ["O", "4e", 0.3604, 0.1974, 0.9884], ["O", "4e", 0.4168, 0.5184, 0.7669]], "relaxed_in": "r²SCAN", "starting_structure": "a guess, made by putting other elements into another crystal's structure, and relaxing or resizing it with learned potentials"}, "ground_state": {"method": "r²SCAN", "program": "dft", "energy_above_hull_meV_per_atom": 38, "magnetic_order": "none"}, "notes_on_the_results": {"notes": ["Without the coupling, neither edge is a threefold level that lies clear of the other bands, so no split-off energy is given.", "The remaining notes are on the crystal's structure and ground state.", "The crystal lies 38 meV per atom above another structure of this formula, one from the Materials Project in space group I4_1/a.", "In r²SCAN, a gap as narrow as this crystal's is often half the real one, or less."]}, "run_times": {"this_property": ["r²SCAN+SOC single point with band energies (24 atoms, 60 k-points, with a search for the band edges over many further k-points): 30 s on 16 vCPUs (AMD EPYC)."]}}